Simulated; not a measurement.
{"formula": "La2NiPd3Sn4", "space_group": "P-4m2", "property": "Mössbauer parameters", "of": {"nucleus": "119Sn"}, "method": {"name": "r²SCAN", "program": "dft", "known_error": "In our tests its isomer shifts missed 27 measured ones by 0.12 mm/s on average, and its splittings were typically a quarter off, and too large for tin(II)."}, "notes": ["The parameters are for atoms at rest. Velocities are for the γ ray of 23.87 keV. The splitting has the sign of eQVzz, for the excited level's tabulated quadrupole moment Q of −132 mb (Stone, IAEA, INDC(NDS)-0833, 2021). A site's number counts its element's sites in the structure's order.", "The isomer shift is against CaSnO₃ or SnO₂, from the density at the nucleus by a straight line that is fitted to the measured shifts of 27 sites. How well it ranks similar crystals hasn't been tested.", "Spin–orbit coupling is left out, which can move the gradients at and beside Sn. In our tests it moved some heavy elements' by next to nothing, and Bi's in Bi₂Se₃ by over half."], "structure": {"cell": {"a": 4.574, "c": 10.636}, "sites": [["La", "2g", 0, 0.5, 0.2398], ["Ni", "1a", 0, 0, 0], ["Pd", "1b", 0.5, 0.5, 0], ["Pd", "2g", 0, 0.5, 0.6333], ["Sn", "1c", 0.5, 0.5, 0.5], ["Sn", "1d", 0, 0, 0.5], ["Sn", "2g", 0, 0.5, 0.8809]], "relaxed_in": "r²SCAN", "starting_structure": "a calculated one from the Alexandria database"}, "values": {"sites": {"Sn1": {"isomer_shift_mm_per_s": 1.78, "quadrupole_splitting_mm_per_s": 1.15, "Vzz_1e21_V_per_m2": -13.8, "asymmetry": 0, "Vzz_axis": "along c"}, "Sn2": {"isomer_shift_mm_per_s": 1.77, "quadrupole_splitting_mm_per_s": 1.18, "Vzz_1e21_V_per_m2": -14.3, "asymmetry": 0, "Vzz_axis": "along c"}, "Sn3": {"isomer_shift_mm_per_s": 1.7, "quadrupole_splitting_mm_per_s": -0.17, "Vzz_1e21_V_per_m2": 2.01, "asymmetry": 0.54, "Vzz_axis": "along c (towards a neighbouring Pd)"}}, "mean_isomer_shift_mm_per_s": 1.74}, "ground_state": {"method": "r²SCAN", "program": "dft", "energy_above_hull_meV_per_atom": 24, "magnetic_order": "none"}, "notes_on_the_results": {"notes": ["By Löwdin's projections, Sn1's valence shell holds 1.38 s and 2.80 p electrons, of which the p orbital along the axis of Vzz holds 1.07 electrons, and the two across it 0.86 each on average; Sn2's valence shell holds 1.38 s and 2.80 p electrons, of which the p orbital along the axis of Vzz holds 1.08 electrons, and the two across it 0.86 each on average; Sn3's valence shell holds 1.39 s and 3.02 p electrons, of which the p orbital along the axis of Vzz holds 0.98 electrons, and the two across it 1.02 each on average. These counts move charge from anions to cations, so they compare only between sites with like neighbours, and to about 0.03 electron. In our tests such counts followed large changes of a gradient, but not always those of about 10%. In a few test crystals an s electron was worth about +3.6 mm/s of shift, and a p electron −0.4."]}, "run_times": {"this_property": ["r²SCAN single point with electric field gradients (10 atoms, 1,800 k-points): 37 s on 16 vCPUs (AMD EPYC).", "r²SCAN single point with electric field gradients (10 atoms, 784 k-points): 69 s on 4 vCPUs (AMD EPYC).", "r²SCAN single point (10 atoms, 384 k-points): 68 s on 4 vCPUs (AMD EPYC).", "Together these used 19 vCPU-minutes."]}}